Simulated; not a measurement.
{"material": "amorphous SiO₂/largely crystalline HfO₂ with an oxide layer of 75% Mg and 25% Ga", "family": "dipole layers between amorphous silica and largely crystalline hafnia", "design": {"dopant": "Ga", "codopant": "Mg", "share": 75}, "added_cations_1e14_per_cm2": {"Ga": 1.81, "Mg": 5.44}, "method": "Learned potentials made this structure. NEP89 quenched the two films, and PET-MAD relaxed them, and then, with every mass set to 25 u, melted the middle of the stack at 5000 K, held it at 3200 K for 4.5 ps, cooled it to 1400 K in 9 ps and then to 100 K, and relaxed it. r²SCAN at 500 eV (PAW, Γ point, dipole correction) then relaxed it for up to 12 steps, towards 0.12 eV/Å. Atoms tagged 0 stayed where the potentials put them, and those tagged 2 moved as one body. The undoped stacks' and crystalline oxides' values were calculated beforehand in the DFT code, with the same PAW files. A threshold shift is the vacuum step of a blank, which is the same stack with a layer of HfO₂, less this stack's.", "check_against_measurements": "This method missed its check: for six elements, differences between mean shifts were 0.32 V off, where 0.25 was allowed and predicting no change gives 0.44. That supports a large change's direction, and not its size. The other quantities are unchecked. No measured shift was compared for Ga.", "limits": "There is no silicon channel, gate metal or fixed charge, and the layer was put at the interface by hand. The potentials have no explicit long-range electrostatics. PET-MAD's energies favour large dipoles more than r²SCAN's do, so it probably exaggerates differences between layers. The slab's free faces can set its gap. The melt's height is fixed by an assumed volume for each oxide, which the added thickness mostly repeats.", "note": "This is one small glass. Its step scatters from glass to glass by 0.6 to 1.2 V, depending on the layer, so only the mean of many is a prediction. A state's shares are as the DFT code divides it among the atoms, and another division would give other shares.", "zero_of_the_shifts": "The blank only adds HfO₂ to HfO₂, which should shift nothing, yet its vacuum step lies 0.26 ± 0.05 V from that of the stack with no layer, for an unknown cause. So the zero of these shifts is unsure by about that much, and those from the blank were mostly more negative than the measured ones. This layer's mean shift is negative from the blank and positive from the stack with no layer, so the calculation doesn't show which way it moves a threshold.", "threshold_shift_of_all_cells_V": {"mean": -0.257, "standard_error": 0.077, "cells": 128, "mean_from_the_stack_with_no_layer": 0.007}, "r2SCAN": {"vacuum_step_hafnia_less_silica_eV": -1.17, "slab_gap_eV": 4.474, "highest_filled_state_shares": {"Si": 0.02, "O": 0.94, "Hf": 0.01, "Mg": 0.02, "Ga": 0.01}, "lowest_empty_state_shares": {"Si": 0.0, "O": 0.4, "Hf": 0.6, "Mg": 0.0, "Ga": 0.0}, "threshold_shift_V": -0.851, "largest_force_left_eV_per_angstrom": 0.073, "dopants": {"Ga": {"effective_coordination_number": 3.93, "oxygen_bond_angstrom": 1.832, "share_of_its_oxygens_on_Si": 0.38, "share_of_its_oxygens_on_Hf": 0.5}, "Mg": {"effective_coordination_number": 3.95, "oxygen_bond_angstrom": 2.008, "share_of_its_oxygens_on_Si": 0.36, "share_of_its_oxygens_on_Hf": 0.77}}, "Si_O_Si_bridges": 42, "oxygens_on_one_Si": 12, "O_O_bonds": 0}, "structure_from_the_learned_potentials": {"cell_angstrom": [10.5, 10.5, 28.0], "elements": "Si O O Si O O Si O O O O O O O O O O O Si Si O Si O O O O Si Si O O Si O O Si Si O Si O Si Si O O O O Si Si O O O O O O O Si Si O O O Si Si Si O O Si O O O Si O O O Si O Hf Hf O Hf O O O Hf O O Hf O O O O O O Hf Hf Hf O O O O Hf O Hf Hf O O Hf Hf O O Hf O Hf Hf O Hf O Hf O Hf O O O O O Hf O O Hf O O O Hf O O O O O O O O O O O Hf O Hf Mg O O O Mg O Mg Mg O Ga O Mg O O Mg Ga O", "tags": "11011001011100100110111101100100010001010000011110010010001101101000101011122212211221222112121122221112122112222112111122112212112121122122111211111111111111111", "positions_angstrom": [[4.005, 9.712, 11.535], [0.438, 8.696, 13.544], [6.627, 9.704, 5.331], [0.4, 2.383, 11.625], [6.809, 9.634, 10.11], [6.718, 4.893, 7.525], [4.509, 2.993, 8.238], [5.888, 2.91, 9.126], [7.6, 8.615, 7.623], [5.104, 9.112, 17.042], [3.43, 6.555, 9.811], [9.219, 9.321, 9.766], [5.556, 5.339, 5.188], [1.045, 4.351, 5.849], [4.005, 9.985, 9.918], [8.348, 3.036, 8.188], [1.243, 9.675, 5.462], [7.36, 4.593, 10.242], [0.981, 3.248, 14.157], [0.204, 8.68, 6.239], [3.757, 8.138, 11.822], [6.971, 10.188, 11.665], [2.926, 10.488, 12.629], [2.713, 7.152, 15.831], [4.457, 6.346, 7.308], [0.744, 3.606, 12.576], [4.685, 4.753, 13.524], [7.862, 9.688, 6.408], [9.864, 2.401, 6.152], [9.869, 2.781, 10.403], [4.021, 10.445, 8.348], [7.293, 3.114, 5.74], [2.915, 6.08, 5.215], [0.481, 2.141, 9.357], [3.371, 5.82, 8.37], [4.822, 3.277, 6.659], [7.117, 3.914, 8.769], [0.058, 0.764, 8.696], [1.555, 5.878, 6.104], [4.152, 6.664, 11.265], [3.652, 4.265, 8.788], [3.831, 10.454, 5.228], [1.917, 5.953, 7.686], [3.85, 1.557, 8.437], [6.113, 4.17, 6.186], [2.976, 0.697, 14.181], [5.745, 6.521, 11.033], [7.817, 7.124, 9.644], [5.41, 10.194, 12.154], [1.891, 1.73, 6.08], [5.171, 9.845, 7.366], [4.409, 0.907, 14.906], [8.015, 0.734, 6.897], [0.844, 2.901, 6.585], [7.313, 6.192, 10.841], [9.223, 9.119, 5.73], [2.683, 10.059, 7.512], [0.941, 3.118, 8.198], [0.191, 9.714, 9.232], [7.842, 8.695, 9.248], [2.395, 0.167, 6.026], [5.294, 3.318, 13.058], [4.771, 5.719, 17.3], [8.362, 2.306, 6.718], [1.59, 1.944, 10.575], [4.749, 7.971, 5.309], [0.517, 7.113, 5.847], [4.431, 6.442, 5.694], [1.241, 9.484, 10.368], [0.293, 8.938, 7.846], [7.45, 1.244, 11.979], [5.069, 9.499, 5.767], [0.086, 8.448, 16.81], [6.225, 2.142, 18.707], [8.532, 0.527, 16.615], [3.682, 9.052, 20.992], [4.799, 7.304, 21.281], [6.164, 0.301, 22.754], [2.229, 7.152, 18.755], [3.68, 5.557, 20.993], [4.797, 0.302, 21.279], [8.644, 7.343, 14.771], [7.447, 0.581, 18.392], [7.463, 9.046, 22.382], [3.682, 2.054, 20.991], [10.183, 7.294, 19.198], [8.932, 5.55, 20.993], [6.208, 2.046, 20.795], [8.607, 0.296, 22.804], [5.92, 5.744, 13.891], [8.862, 7.164, 16.809], [2.214, 9.051, 22.386], [0.898, 5.592, 18.672], [3.358, 3.804, 22.805], [10.102, 5.61, 17.208], [7.38, 3.799, 18.357], [8.607, 3.795, 22.803], [4.797, 3.805, 21.279], [8.612, 7.298, 22.81], [7.459, 2.046, 22.38], [7.826, 5.506, 14.068], [7.898, 5.302, 16.074], [2.224, 4.675, 17.458], [2.212, 2.053, 22.381], [3.789, 7.536, 17.546], [0.916, 3.803, 22.755], [8.934, 9.046, 20.992], [0.912, 8.834, 18.622], [5.091, 7.454, 19.183], [10.051, 7.298, 21.284], [10.047, 3.798, 21.28], [0.963, 9.041, 20.802], [7.462, 5.547, 22.382], [0.027, 0.168, 19.09], [6.483, 9.1, 18.527], [3.363, 7.305, 22.812], [0.73, 1.978, 18.605], [7.434, 7.086, 18.318], [4.976, 0.337, 19.036], [2.518, 1.814, 17.753], [6.21, 9.044, 20.798], [6.17, 7.298, 22.755], [3.837, 0.372, 17.001], [4.918, 3.785, 19.215], [6.166, 3.801, 22.753], [2.211, 5.553, 22.385], [9.737, 2.022, 17.285], [0.958, 2.046, 20.797], [10.481, 3.778, 19.169], [8.696, 1.687, 13.731], [6.21, 5.548, 20.797], [10.135, 2.595, 14.753], [0.96, 5.547, 20.799], [2.181, 2.115, 14.123], [9.091, 10.41, 14.778], [3.358, 0.304, 22.804], [8.931, 2.045, 20.989], [7.925, 9.215, 12.496], [0.92, 7.297, 22.76], [0.916, 0.303, 22.755], [7.959, 9.108, 17.046], [6.215, 5.506, 18.622], [2.671, 9.44, 17.853], [10.048, 0.297, 21.28], [5.554, 2.456, 15.011], [8.02, 3.59, 13.317], [10.339, 1.104, 12.458], [8.164, 6.203, 12.167], [1.366, 8.542, 15.257], [5.076, 2.19, 17.026], [6.798, 3.11, 11.798], [0.963, 9.91, 12.167], [7.418, 1.73, 15.438], [9.15, 8.802, 13.772], [3.772, 5.524, 12.382], [3.756, 3.565, 17.646], [2.367, 10.242, 15.348], [1.165, 4.664, 14.842], [8.972, 3.952, 17.123], [2.562, 5.338, 15.713], [3.944, 4.362, 14.933]]}, "structure_after_r2SCAN": {"cell_angstrom": [10.5, 10.5, 28.0], "elements": "Si O O Si O O Si O O O O O O O O O O O Si Si O Si O O O O Si Si O O Si O O Si Si O Si O Si Si O O O O Si Si O O O O O O O Si Si O O O Si Si Si O O Si O O O Si O O O Si O Hf Hf O Hf O O O Hf O O Hf O O O O O O Hf Hf Hf O O O O Hf O Hf Hf O O Hf Hf O O Hf O Hf Hf O Hf O Hf O Hf O O O O O Hf O O Hf O O O Hf O O O O O O O O O O O Hf O Hf Mg O O O Mg O Mg Mg O Ga O Mg O O Mg Ga O", "tags": "11011001011100100110111101100100010001010000011110010010001101101000101011122212211221222112121122221112122112222112111122112212112121122122111211111111111111111", "positions_angstrom": [[3.962, 9.71, 11.499], [0.357, 8.604, 13.385], [6.627, 9.704, 5.331], [0.356, 2.365, 11.563], [6.803, 9.686, 10.069], [6.718, 4.893, 7.525], [4.509, 2.993, 8.238], [5.891, 2.909, 9.122], [7.6, 8.615, 7.623], [5.11, 9.056, 16.773], [3.4, 6.582, 9.79], [9.218, 9.322, 9.766], [5.556, 5.339, 5.188], [1.045, 4.351, 5.849], [4.0, 9.947, 9.887], [8.348, 3.036, 8.188], [1.243, 9.675, 5.462], [7.354, 4.606, 10.232], [0.93, 3.347, 14.014], [0.204, 8.68, 6.239], [3.731, 8.138, 11.823], [6.925, 10.172, 11.647], [2.855, 10.518, 12.501], [2.731, 7.149, 15.58], [4.457, 6.346, 7.308], [0.628, 3.652, 12.438], [4.618, 4.692, 13.414], [7.862, 9.688, 6.408], [9.864, 2.401, 6.152], [9.801, 2.702, 10.348], [4.021, 10.445, 8.348], [7.293, 3.114, 5.74], [2.915, 6.08, 5.215], [0.448, 2.115, 9.315], [3.371, 5.82, 8.37], [4.822, 3.277, 6.659], [7.117, 3.914, 8.769], [0.035, 0.753, 8.628], [1.555, 5.878, 6.104], [4.106, 6.668, 11.247], [3.652, 4.265, 8.788], [3.831, 10.454, 5.228], [1.917, 5.953, 7.686], [3.85, 1.557, 8.437], [6.113, 4.17, 6.186], [2.887, 0.742, 14.031], [5.696, 6.5, 11.012], [7.794, 7.15, 9.679], [5.364, 10.2, 12.113], [1.891, 1.73, 6.08], [5.171, 9.845, 7.366], [4.347, 0.915, 14.69], [8.015, 0.734, 6.897], [0.844, 2.901, 6.585], [7.269, 6.194, 10.846], [9.223, 9.119, 5.73], [2.683, 10.059, 7.512], [0.941, 3.118, 8.198], [0.18, 9.722, 9.21], [7.832, 8.711, 9.249], [2.395, 0.167, 6.026], [5.232, 3.292, 12.882], [4.759, 5.666, 17.009], [8.362, 2.306, 6.718], [1.556, 1.939, 10.529], [4.749, 7.971, 5.309], [0.517, 7.113, 5.847], [4.431, 6.442, 5.694], [1.258, 9.517, 10.319], [0.293, 8.938, 7.846], [7.437, 1.215, 11.988], [5.069, 9.499, 5.767], [0.066, 8.467, 16.582], [6.242, 2.065, 18.444], [8.605, 0.39, 16.521], [3.68, 8.965, 20.703], [4.797, 7.217, 20.992], [6.162, 0.214, 22.464], [2.206, 7.077, 18.469], [3.678, 5.47, 20.704], [4.795, 0.216, 20.989], [8.625, 7.263, 14.729], [7.462, 0.479, 18.232], [7.46, 8.959, 22.093], [3.68, 1.968, 20.702], [10.144, 7.213, 18.856], [8.93, 5.463, 20.704], [6.206, 1.96, 20.506], [8.604, 0.21, 22.515], [5.811, 5.715, 13.841], [8.887, 7.122, 16.791], [2.212, 8.964, 22.097], [0.889, 5.501, 18.383], [3.356, 3.718, 22.516], [10.103, 5.491, 16.895], [7.449, 3.644, 18.151], [8.604, 3.708, 22.514], [4.794, 3.718, 20.99], [8.609, 7.212, 22.521], [7.457, 1.959, 22.09], [7.701, 5.504, 14.084], [7.655, 5.33, 16.166], [2.225, 4.592, 17.216], [2.209, 1.966, 22.092], [3.804, 7.5, 17.295], [0.913, 3.716, 22.466], [8.931, 8.959, 20.703], [0.946, 8.771, 18.366], [5.064, 7.388, 18.902], [10.048, 7.211, 20.995], [10.044, 3.711, 20.99], [0.96, 8.955, 20.512], [7.46, 5.46, 22.093], [0.025, 0.091, 18.809], [6.454, 9.02, 18.311], [3.361, 7.218, 22.523], [0.78, 1.902, 18.359], [7.441, 7.058, 18.263], [4.958, 0.256, 18.771], [2.556, 1.762, 17.508], [6.208, 8.958, 20.508], [6.168, 7.212, 22.466], [3.855, 0.313, 16.773], [4.949, 3.724, 18.908], [6.163, 3.714, 22.464], [2.209, 5.466, 22.096], [9.802, 1.92, 17.057], [0.956, 1.96, 20.508], [10.492, 3.696, 18.889], [8.691, 1.693, 13.704], [6.207, 5.461, 20.508], [10.069, 2.776, 14.673], [0.957, 5.46, 20.51], [2.081, 2.156, 13.979], [9.096, 10.374, 14.628], [3.355, 0.217, 22.514], [8.929, 1.959, 20.7], [7.816, 9.126, 12.452], [0.918, 7.211, 22.471], [0.914, 0.216, 22.465], [7.936, 9.005, 16.867], [6.295, 5.395, 18.217], [2.683, 9.381, 17.614], [10.045, 0.21, 20.99], [5.595, 2.375, 14.81], [7.874, 3.579, 13.362], [10.329, 1.106, 12.437], [8.082, 6.169, 12.199], [1.352, 8.5, 15.044], [5.104, 2.109, 16.773], [6.789, 3.09, 11.737], [0.895, 9.891, 12.107], [7.464, 1.664, 15.401], [9.086, 8.714, 13.69], [3.694, 5.506, 12.321], [3.796, 3.516, 17.315], [2.286, 10.248, 15.158], [1.198, 4.792, 14.58], [8.996, 3.815, 16.874], [2.591, 5.341, 15.525], [3.906, 4.237, 14.812]]}, "run_times": ["melt and quench of 2 cells with the learned potential PET-MAD, 64 runs (161 atoms): 2,047 to 5,762 s each on 4 vCPUs (AMD EPYC, Intel Xeon).", "r²SCAN relaxation, 128 runs (161 atoms): 95 to 1,109 s each on 16 vCPUs (AMD EPYC, Intel Xeon).", "HSE06 single point, 4 runs (161 atoms): 437 to 727 s each on 16 vCPUs (AMD EPYC, Intel Xeon)."]}